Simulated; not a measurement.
{"conductor": "Ru (hcp)", "grain_boundary": "asymmetric 22° boundary (10 -9 -1 7)/(5 -11 6 7)", "guest": "O", "series": ["O at the asymmetric 22° boundary (10 -9 -1 7)/(5 -11 6 7) of Ru (hcp)", "1.69 guests per nm² at the asymmetric 22° boundary (10 -9 -1 7)/(5 -11 6 7) of Ru (hcp)"], "method_of_the_energies": "Plane-wave PAW DFT in our DFT code, at 0 K, without vibrations or spin–orbit coupling. The periodic cell has 274 atoms, and two boundaries about 16 Å apart, which an inversion makes alike. r²SCAN relaxed its atoms (to 0.015 eV/Å, on a coarser mesh, and without the program's test for saddles) and its third vector. The energies are single points on a mesh of 18 k-points in the whole zone, in a single layer along the normal, with a Gaussian smearing of 0.15 eV extrapolated to none, and with the search for lower electronic states on. Those in PBEsol and RPBE are on r²SCAN's structures, scaled evenly to each method's own bulk volume. The plane waves fade out smoothly around 540 eV in r²SCAN, 510 eV in PBEsol and 510 eV in RPBE. The segregation energy is the mean cost of moving a guest to the boundary from the perfect crystal, so a negative one favours the boundary. In the perfect crystal the guest has the lowest of 3 forms that r²SCAN relaxed, in holes that a learned potential proposed or in an atom's place. That cell is fixed, and has 144 sites and 66 k-points. Any of the host's atoms that are gained or lost count at the bulk's energy. The clean boundary has the same cutoffs and k-points.", "method_of_the_resistance": "Landauer transmission at zero bias between two semi-infinite perfect crystals, from plane-wave PAW DFT in our DFT code, in r²SCAN, PBEsol and LAK (the meta-GGA of Lebeda, Aschebrock and Kümmel), all on one structure. The junction's potential comes from a slab of 401 atoms, with about 15 Å or more of each crystal, k-points that span 38 Å or more, a Gaussian smearing of 0.1 eV and no search for lower electronic states. Each crystal's potential comes from a bulk run of its own. The plane waves fade out smoothly around 540 eV in r²SCAN, 510 eV in PBEsol and 570 eV in LAK. The conductance per area, G, is averaged over the electrons' energies at 300 K, with the atoms at rest, and is summed over 50 inequivalent k-points in r²SCAN, on a fixed mesh of 12×8. With G₁ and G₂ the perfect crystals' ballistic conductances, the specific resistance is 1/G − (1/G₁ + 1/G₂)/2, a formula that takes the arriving electrons' directions to be randomised. 1 fΩ m² is 10⁻¹⁵ Ω m². The junction is one boundary of the periodic cell, cut midway to the next on each side, and not relaxed again. The program's second, refined self-consistent run was left out.", "structure_found_by": "The clean boundary is the lowest that r²SCAN relaxed after a search on learned potentials. Each of its repeats was given 2 guests. 2 independent searches, and one more from their best, made 4,383 trials on the learned NEP89 and PET-MAD-XS, many with annealing, that varied the guests' places and the host's atoms. The learned PET-MAD ranked the best, and another learned potential annealed the lowest again. r²SCAN relaxed 7 candidates, and this is the lowest that ended soundly, as the relaxation's mesh ranked them. No larger repeat was tried, and the search kept the boundary to a layer about 10 Å thick. The host could rebuild, so the added resistance includes any change of the host's own form, and the segregation energy any gain that the clean boundary's search had missed.", "tests": "For three lone O and C atoms at such boundaries in Ru and Cu, finer meshes at the boundary changed the segregation energy by at most 0.025 eV (2.5%). A finer sum over k-points, with 15 Å of each crystal in place of 11, changed the added resistance by at most 3% of itself. Thicker grains weren't tested with a guest. Without one, grains about 1.7 times as thick changed the resistance by 7% in MoSi2, by 4% in Cu and by under 2% in seven other conductors. On 15 ordered grain boundaries in 11 conductors, 25 Å of each crystal in the slab changed the resistance by at most 0.5%. As a second code, SIESTA with TBtrans repeated 21 of our smaller general boundaries and faults in PBEsol, on the same structures and by the same formula. Of those, 9 had guests, and all were drawn at random. Our DFT code's whole resistance differed from SIESTA's by a median 0.9%, and by at most 19%.", "lab_check": "We found no usable measurement of what a known amount of an impurity adds to a boundary's resistance. On elemental metals' clean boundaries this method missed its lab check, as in earlier studies, since real polycrystals resisted up to several times as much. These energies haven't been compared with measurements.", "geometry": {"chosen": "At random, from the boundaries with unlike planes on the two sides that fit a small periodic cell, are turned by over 15° and lie over 10° from a symmetric one. It stands for a general boundary, but isn't a draw from a real film's.", "lower grain": {"plane": "(10 -9 -1 7)", "along_x": "[-1 -4 5 -3]"}, "upper grain": {"plane": "(5 -11 6 7)", "along_x": "[-4 -1 5 -3]"}, "disorientation_deg": 22, "that_smallest_equivalent_rotation's_axis_from_the_boundary's_normal_deg": 68, "largest_strain_of_either_grain_in_the_plane_percent": 0.0, "r²SCAN_lattice_constants_A": [2.704, 2.704, 4.262]}, "doubts": ["Some of these results are doubtful; see the notes after them."], "guests_per_nm2": 1.69, "segregation_energy_eV": {"r²SCAN": -2.54, "PBEsol": -2.59, "RPBE": -2.41}, "resistance": {"r²SCAN": {"specific_resistance_fOhm_m2": 0.724, "conductance_per_fOhm_m2": 0.7392, "perfect_crystal's_ballistic_conductance_per_fOhm_m2": {"lower grain": 1.57, "upper grain": 1.61}, "percent_of_channels_reflected": {"lower grain": 52.9, "upper grain": 54.0}, "percent_that_must_reflect_for_want_of_a_channel_at_the_same_wavevector_of_this_cell": {"lower grain": 2.0, "upper grain": 4.0}, "change_in_the_resistance_on_every_other_k_point_percent": -0.1}, "PBEsol": {"specific_resistance_fOhm_m2": 0.725, "conductance_per_fOhm_m2": 0.7366, "perfect_crystal's_ballistic_conductance_per_fOhm_m2": {"lower grain": 1.56, "upper grain": 1.6}, "percent_of_channels_reflected": {"lower grain": 52.8, "upper grain": 54.0}, "percent_that_must_reflect_for_want_of_a_channel_at_the_same_wavevector_of_this_cell": {"lower grain": 2.0, "upper grain": 5.0}, "change_in_the_resistance_on_every_other_k_point_percent": -0.2}, "LAK": {"specific_resistance_fOhm_m2": 0.73, "conductance_per_fOhm_m2": 0.7361, "perfect_crystal's_ballistic_conductance_per_fOhm_m2": {"lower grain": 1.57, "upper grain": 1.61}, "percent_of_channels_reflected": {"lower grain": 53.2, "upper grain": 54.3}, "percent_that_must_reflect_for_want_of_a_channel_at_the_same_wavevector_of_this_cell": {"lower grain": 2.0, "upper grain": 4.0}, "change_in_the_resistance_on_every_other_k_point_percent": 0.1}}, "its_range_across_methods_as_percent_of_their_mean": 0.9, "resistivity_that_one_such_boundary_across_a_line_every_10_nm_would_add_uOhm_cm": {"r²SCAN": 7.24, "PBEsol": 7.25, "LAK": 7.3}, "the_clean_boundary": {"r²SCAN_energy_J_m2": 2.03, "specific_resistance_fOhm_m2": {"r²SCAN": 0.662, "PBEsol": 0.668, "LAK": 0.664}}, "added_resistance": {"fOhm_m2": {"r²SCAN": 0.061, "PBEsol": 0.057, "LAK": 0.066}, "as_percent_of_the_clean": {"r²SCAN": 9.3, "PBEsol": 8.6, "LAK": 10.0}, "agreement": "Every method has the resistance rise.", "fOhm_m2_on_every_other_k_point": {"r²SCAN": 0.063, "PBEsol": 0.058, "LAK": 0.068}}, "the_boundary": {"about": "In r²SCAN, against the perfect crystal with as many atoms. An atom is disturbed if its dozen or so nearest neighbours lie, as a root mean square, over 0.26 Å from their places on either side. Those counts, the distances and the holes are of the host's atoms alone. A guest's neighbours reach to 1.25 times its shortest bond to another element, allowing for the atoms' sizes.", "guests": [{"height_over_the_boundary's_plane_A": -0.1, "neighbours_A": [["Ru", 1.96], ["Ru", 2.0], ["Ru", 2.0], ["Ru", 2.02]], "Voronoi_volume_A3": 11.5, "Bader_charge_e": -0.97}, {"height_over_the_boundary's_plane_A": 0.6, "neighbours_A": [["Ru", 1.93], ["Ru", 1.95], ["Ru", 1.96]], "Voronoi_volume_A3": 12.6, "Bader_charge_e": -0.95}], "the_guest_in_the_bulk": {"sort": "an added atom", "neighbours_A": [["Ru", 1.88], ["Ru", 1.91], ["Ru", 1.91], ["Ru", 1.91]], "Voronoi_volume_A3": 9.9, "Bader_charge_e": -0.98}, "with_the_guests": {"repeat's_area_A2": 118.5, "excess_volume_A3_per_A2": 0.41, "disturbed_atoms_per_nm2": 32.9, "thickness_of_their_layer_A": 5.2, "change_in_pairs_within_3.24_A_per_nm2": {"Ru–Ru": -17.7}, "shortest_distances_A": {"Ru–Ru": {"here": 2.4, "in_the_bulk": 2.64}}, "roomiest_hole's_distance_to_its_atoms_A": {"here": 2.34, "in_the_bulk": 1.89}}, "clean": {"repeat's_area_A2": 118.5, "excess_volume_A3_per_A2": 0.27, "disturbed_atoms_per_nm2": 32.1, "thickness_of_their_layer_A": 5.0, "change_in_pairs_within_3.24_A_per_nm2": {"Ru–Ru": -13.5}, "shortest_distances_A": {"Ru–Ru": {"here": 2.38, "in_the_bulk": 2.64}}, "roomiest_hole's_distance_to_its_atoms_A": {"here": 2.12, "in_the_bulk": 1.89}}}, "structure": {"repeat_in_the_plane_A": [[8.3278, 0.0, 0.0], [3.4715, 14.2352, 0.0]], "lower_crystal": {"fills_the_heights_below_A": 0.0, "vectors_A": [[-8.3278, 0.0, 0.0], [-3.4715, -14.2352, 0.0], [-2.1951, 1.5626, 0.2277]], "atoms_A": [["Ru", -1.224, 7.653, -0.095], ["Ru", -1.876, 6.411, 2.144]]}, "atoms_between_A": [["Ru", 4.702, 6.578, 0.094], ["Ru", 4.905, 9.208, 0.108], ["Ru", 2.501, 8.146, 0.318], ["Ru", 2.706, 10.783, 0.345], ["Ru", 8.627, 9.712, 0.547], ["Ru", 8.844, 12.348, 0.599], ["Ru", 6.434, 11.261, 0.758], ["Ru", 6.652, 13.901, 0.797], ["Ru", 4.24, 12.831, 0.987], ["Ru", 0.989, 1.235, 1.051], ["Ru", 6.897, 0.173, 1.255], ["Ru", 7.116, 2.799, 1.29], ["Ru", 4.722, 1.717, 1.453], ["Ru", 4.931, 4.349, 1.501], ["Ru", 2.535, 3.277, 1.7], ["Ru", 2.732, 5.913, 1.718], ["Ru", 8.64, 4.85, 1.935], ["Ru", 8.852, 7.492, 1.961], ["Ru", 6.459, 6.406, 2.168], ["Ru", 6.66, 9.051, 2.189], ["Ru", 4.255, 7.977, 2.341], ["Ru", 4.461, 10.594, 2.363], ["Ru", 10.385, 9.548, 2.583], ["Ru", 10.599, 12.188, 2.643], ["Ru", 8.186, 11.12, 2.85], ["Ru", 8.401, 13.759, 2.9], ["Ru", 6.002, 12.635, 2.996], ["Ru", 2.768, 1.035, 3.051], ["Ru", 0.341, -0.002, 3.29], ["Ru", 8.859, 2.634, 3.355], ["Ru", 6.465, 1.552, 3.576], ["Ru", 6.709, 4.185, 3.655], ["Ru", 4.292, 3.061, 3.718], ["Ru", 4.517, 5.784, 3.77], ["Ru", 2.285, 7.307, 3.931], ["Ru", 2.079, 4.691, 3.952], ["Ru", 8.235, 6.233, 4.241], ["Ru", 8.406, 8.872, 4.27], ["Ru", 6.205, 10.472, 4.444], ["Ru", 6.006, 7.839, 4.478], ["Ru", 3.819, 9.343, 4.583], ["Ru", 4.035, 11.959, 4.605], ["Ru", 9.949, 10.948, 4.869], ["Ru", 10.143, 13.586, 4.954], ["Ru", 7.749, 12.51, 5.142], ["Ru", 5.585, 13.944, 5.174], ["Ru", 2.288, 2.38, 5.252], ["Ru", 4.512, 0.917, 5.329], ["Ru", 8.187, 1.4, 5.587], ["Ru", 8.475, 3.99, 5.692], ["Ru", 3.898, 4.395, 5.806], ["Ru", 6.218, 5.59, 5.835], ["Ru", 4.099, 7.034, 6.081], ["Ru", 1.649, 5.973, 6.161], ["Ru", 10.076, 8.736, 6.197], ["Ru", 6.109, 2.992, 6.235], ["Ru", 7.96, 10.296, 6.492], ["Ru", 7.634, 7.703, 6.568], ["Ru", 5.549, 9.346, 6.707], ["Ru", 3.423, 10.687, 6.758], ["Ru", 3.611, 13.338, 6.796], ["Ru", 5.807, 11.936, 7.059], ["Ru", 9.435, 12.461, 7.19], ["Ru", 2.089, 0.849, 7.306], ["O", 2.545, 7.312, 7.348], ["Ru", 6.489, 0.758, 7.496], ["Ru", 2.492, 3.396, 7.582], ["Ru", 8.345, 2.585, 8.0], ["Ru", 4.661, 5.033, 8.034], ["O", 8.316, 6.654, 8.058], ["Ru", 7.608, 14.177, 8.214], ["Ru", 9.765, 10.159, 8.307], ["Ru", 5.387, 7.489, 8.373], ["Ru", 9.17, 5.003, 8.588], ["Ru", 4.798, 2.53, 8.727], ["Ru", 7.254, 9.298, 8.818], ["Ru", 3.374, 11.859, 8.856], ["Ru", 0.427, 0.175, 9.14], ["Ru", 2.942, 6.736, 9.181], ["Ru", 7.858, 11.79, 9.191], ["Ru", 6.74, 4.245, 9.284], ["Ru", 3.61, 9.292, 9.426], ["Ru", 2.424, 1.807, 9.634], ["Ru", 9.82, 13.489, 9.719], ["Ru", 7.443, 6.828, 9.799], ["Ru", 5.53, 10.987, 9.93], ["Ru", 3.064, 4.295, 10.01], ["Ru", 7.007, 1.783, 10.117], ["Ru", 9.501, 8.527, 10.267], ["Ru", 6.098, 13.532, 10.39], ["Ru", 5.068, 5.991, 10.505], ["Ru", 8.997, 3.458, 10.68], ["Ru", 10.083, 11.067, 10.712], ["Ru", 4.617, 0.958, 10.845], ["Ru", 5.73, 8.531, 10.848], ["Ru", 9.668, 6.0, 11.094], ["Ru", 3.722, 12.748, 11.204], ["Ru", 5.263, 3.484, 11.288], ["Ru", 7.694, 10.192, 11.339], ["Ru", 3.317, 7.697, 11.569], ["Ru", 0.895, 1.013, 11.595], ["Ru", 8.309, 12.725, 11.737], ["Ru", 7.245, 5.169, 11.796], ["Ru", 3.955, 10.216, 11.967], ["Ru", 2.873, 2.7, 12.07], ["Ru", 7.906, 7.702, 12.235], ["Ru", 6.807, 0.177, 12.267], ["Ru", 5.914, 11.896, 12.462], ["Ru", 3.522, 5.216, 12.484], ["Ru", 7.45, 2.688, 12.68], ["Ru", 9.873, 9.405, 12.718], ["Ru", 3.088, 0.185, 12.873], ["Ru", 5.501, 6.903, 12.964], ["Ru", 10.521, 11.938, 13.174], ["Ru", 1.107, 4.384, 13.176], ["Ru", 6.154, 9.43, 13.368], ["Ru", 5.052, 1.883, 13.381], ["Ru", 1.764, 6.91, 13.594], ["Ru", 4.161, 13.627, 13.666], ["Ru", 5.719, 4.414, 13.815], ["Ru", 8.113, 11.124, 13.866], ["Ru", 1.337, 1.919, 14.073], ["Ru", 3.74, 8.618, 14.086], ["Ru", 8.759, 13.647, 14.276], ["Ru", 7.688, 6.109, 14.321], ["Ru", 4.388, 11.136, 14.497], ["Ru", 3.311, 3.605, 14.557], ["Ru", 8.34, 8.64, 14.74], ["Ru", 7.259, 1.093, 14.777], ["Ru", 3.963, 6.136, 14.972], ["Ru", 6.358, 12.83, 14.984], ["Ru", 7.913, 3.626, 15.189], ["Ru", 10.312, 10.324, 15.239], ["Ru", 3.534, 1.122, 15.409], ["Ru", 5.931, 7.823, 15.46], ["Ru", 10.958, 12.853, 15.66], ["Ru", 1.557, 5.316, 15.686]], "upper_crystal": {"fills_the_heights_above_A": 15.779, "vectors_A": [[-8.3278, 0.0, 0.0], [-3.4715, -14.2352, 0.0], [-4.3766, -2.5046, 0.2277]], "atoms_A": [["Ru", 8.112, 11.119, 13.862], ["Ru", 6.582, 10.348, 15.874]]}}, "notes_on_the_results": {"doubts": ["The host has changed its form, which the added resistance includes. With the guests taken out again, r²SCAN relaxes it to 0.04 eV a repeat above the clean form, where it has 0.642 fΩ m² against the clean form's 0.662."]}, "run_times": ["search for the boundary's low forms, on the learned potentials NEP89, PET-MAD-XS and PET-MAD, 3 runs: 4,355 to 4,432 s each on 32 vCPUs (Intel Xeon).", "anneals by molecular dynamics, and relaxations with a learned potential, and not DFT (274 atoms): 367 s on one shared H100.", "r²SCAN relaxation of a form of the boundary, in our DFT code, 7 runs (274 atoms): 620 to 1,574 s each on 32 vCPUs (AMD EPYC 9755, Intel Xeon).", "r²SCAN single points of the grains' perfect crystals, in our DFT code, 2 runs (2 atoms): 7 to 12 s each on one H200.", "r²SCAN relaxation of the clean boundary, in our DFT code (270 atoms): 11 s on one H200.", "relaxations of the guest in the perfect crystal's holes, on the learned potential PET-MAD (145 atoms): 95 s on 16 vCPUs (Intel Xeon).", "r²SCAN relaxation of the guest in the perfect crystal, in our DFT code, 3 runs (144 to 145 atoms): 184 to 344 s each on 16 vCPUs (AMD EPYC).", "r²SCAN single point of the perfect supercell, in our DFT code (144 atoms): 56 s on 16 vCPUs (AMD EPYC).", "r²SCAN single point of the guest in the perfect crystal, in our DFT code (145 atoms): 90 s on one H200.", "r²SCAN single point of the perfect supercell, in our DFT code (144 atoms): 72 s on one H200.", "PBEsol relaxation of the bulk, in our DFT code (2 atoms): 8 s on 16 vCPUs (AMD EPYC).", "PBEsol single point of the guest in the perfect crystal, in our DFT code (145 atoms): 56 s on one H200.", "PBEsol single point of the perfect supercell, in our DFT code (144 atoms): 40 s on one H200.", "RPBE relaxation of the bulk, in our DFT code (2 atoms): 9 s on 16 vCPUs (AMD EPYC).", "RPBE single point of the guest in the perfect crystal, in our DFT code (145 atoms): 57 s on one H200.", "RPBE single point of the perfect supercell, in our DFT code (144 atoms): 44 s on one H200.", "r²SCAN single point of the bicrystal with its guests, in our DFT code (274 atoms): 177 s on one H100.", "PBEsol single point of the bicrystal with its guests, in our DFT code (274 atoms): 96 s on one H100.", "PBEsol single points of the grains' perfect crystals, in our DFT code (2 atoms): 11 s on one H200.", "RPBE single point of the bicrystal with its guests, in our DFT code (274 atoms): 103 s on one H100.", "RPBE single points of the grains' perfect crystals, in our DFT code (2 atoms): 26 s on one H200.", "r²SCAN single point of the bicrystal, in our DFT code (270 atoms): 165 s on one H200.", "PBEsol single point of the bicrystal, in our DFT code (270 atoms): 92 s on one H200.", "RPBE single point of the bicrystal, in our DFT code (270 atoms): 92 s on one H200.", "r²SCAN transmission in our DFT code, 2 runs (399 to 401 atoms): 759 to 772 s each on one H100.", "PBEsol transmission in our DFT code (401 atoms): 461 s on one H100.", "LAK transmission in our DFT code (401 atoms): 953 s on one H100.", "r²SCAN transmission in our DFT code (399 atoms): 454 s on one H200.", "PBEsol transmission in our DFT code (399 atoms): 405 s on one H200.", "LAK transmission in our DFT code (399 atoms): 567 s on one H200.", "r²SCAN relaxation of the boundary with its guests taken out again, in our DFT code (270 atoms): 28 s on one H100."]}